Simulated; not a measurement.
{"formula": "Sr3Ga3Ge2TaO14", "space_group": "P321", "property": "orbital make-up of the electronic states", "method": {"name": "r²SCAN, with Löwdin's projections of the states", "program": "our DFT code", "known_error": "In our tests on 61 crystals, our DFT code and VASP agreed within 0.05 eV on a centre and 1 point on a share nine times in ten, but another choice of orbitals often changes a share by 10 to 60% of itself, and typically moves a centre by 0.1 eV, or by 0.3 for an early metal's d and 0.7 for a metal's p."}, "notes": ["Our DFT code projects the states on free atoms' orbitals, made orthogonal by Löwdin's method, and our own script averages over energy, so counts and shares are approximate.", "A shell's centre is the mean energy of the middle 80% of its filled states, over all its element's atoms, and its marks are the means around their 10% and 90% points. Its count includes its share of the bonds, so a formally empty shell has one too.", "What a shell has below the lowest energy that is counted, as in the 2s bands of N, O and F, is left out, so its count can be short.", "Energies are from the valence-band top, and states are counted down to −12 eV, or −17 for Ga 4s and Ge 4s. A shell may have gaps between its marks, so its centre is a mean and needn't be a level. Weight in a distant band can pull a mark far out, and the centre too.", "The shares of the highest filled and the lowest empty state are means over any states that are degenerate with them. Those within 0.3 eV can differ, since a flatter band nearby can outweigh that state.", "The empty d shell of Sr is projected on for the shares, and not for the counts.", "The d shell of Sr is wide enough to take in part of the neighbours' states, so its weight in the filled states can be too high.", "These states are calculated without spin–orbit coupling, which would split Ta 5d.", "The remaining notes are on the crystal's structure and ground state.", "In a wide-gap oxide of Ti, V, Nb, Ta, Mo or W, the gap in r²SCAN is typically 0 to 15% below the measured edge of absorption, by our tests."], "caution": "Some of these results are doubtful; see the notes after them.", "structure": {"cell": {"a": 8.395, "c": 5.118}, "sites": [["Sr", "3e", 0.4248, 0, 0], ["Ga", "3f", 0.7516, 0, 0.5], ["Ge", "2d", "1/3", "2/3", 0.4688], ["Ta", "1a", 0, 0, 0], ["O", "2d", "1/3", "2/3", 0.8038], ["O", "6g", 0.0905, 0.2183, 0.7674], ["O", "6g", 0.1589, 0.6951, 0.3204]], "relaxed_in": "r²SCAN", "starting_structure": "a calculated one from the Materials Cloud three-dimensional crystals database, as copied in the data set Massive Atomic Diversity"}, "values": {"filled_shells": {"Ga 4s": {"electrons_per_atom": 0.5, "centre_eV": -5.36, "lower_mark_eV": -7.0, "upper_mark_eV": -3.6}, "Ga 4p": {"electrons_per_atom": 0.7, "centre_eV": -3.16, "lower_mark_eV": -4.6, "upper_mark_eV": -1.5}, "Ge 4s": {"electrons_per_atom": 0.6, "centre_eV": -6.55, "lower_mark_eV": -11.2, "upper_mark_eV": -4.5}, "Ge 4p": {"electrons_per_atom": 1.0, "centre_eV": -3.42, "lower_mark_eV": -4.6, "upper_mark_eV": -1.9}, "Ta 5d": {"electrons_per_atom": 2.3, "centre_eV": -3.17, "lower_mark_eV": -4.7, "upper_mark_eV": -1.4}, "O 2p": {"electrons_per_atom": 5.0, "centre_eV": -1.79, "lower_mark_eV": -4.5, "upper_mark_eV": -0.3}}, "shares_within_0.3_eV_of_the_valence_band_top_percent": {"O 2p": 96, "Sr 4d": 1, "the rest": 2}, "shares_within_0.3_eV_of_the_conduction_band_bottom_percent": {"Ga 4s": 17, "Ta 5d": 17, "O 2p": 10, "Ge 4s": 6, "Ga 4p": 2, "Sr 4d": 1, "the rest": 46}, "shares_of_the_highest_filled_state_percent": {"O 2p": 98, "Sr 4d": 1, "the rest": 1}, "shares_of_the_lowest_empty_state_percent": {"Ga 4s": 17, "Ta 5d": 12, "O 2p": 8, "Ge 4s": 7, "Ga 4p": 1, "Sr 4d": 1, "the rest": 54}}, "ground_state": {"method": "r²SCAN", "program": "our DFT code", "energy_above_hull_meV_per_atom": 0, "magnetic_order": "none"}, "notes_on_the_results": {"notes": ["The rest of the states lies in shells that aren't named, such as most elements' outer s, or in no orbital, as between the atoms. At the conduction-band bottom it is so large that the named shells are a poor description. Most metals' empty p shells aren't projected on, so their neighbours' counts and shares take in part of that weight."]}, "run_times": {"this_property": ["Our DFT code, r²SCAN single point with density of states, 2 runs (23 atoms, 80 k-points, 704-point k-mesh for the density of states): 47 to 51 s each on 16 vCPUs (AMD EPYC).", "Of these, the runs added for the analysis of the shells (methods run: r²SCAN) used 13 vCPU-minutes.", "Of these, the runs added for the analysis of the band edges (methods run: r²SCAN) used 14 vCPU-minutes.", "A calculation may also rest on runs that weren't added for it."]}}